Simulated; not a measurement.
{"formula": "Y2Pd4Ga5", "space_group": "Fmmm", "property": "orbital make-up of the electronic states", "method": {"name": "r²SCAN, with Löwdin's projections of the states", "program": "our DFT code", "known_error": "In our tests on 61 crystals, our DFT code and VASP agreed within 0.05 eV on a centre and 1 point on a share nine times in ten, but another choice of orbitals often changes a share by 10 to 60% of itself, and typically moves a centre by 0.1 eV, or by 0.3 for an early metal's d and 0.7 for a metal's p."}, "notes": ["Our DFT code projects the states on free atoms' orbitals, made orthogonal by Löwdin's method, and our own script averages over energy, so counts and shares are approximate.", "A shell's centre is the mean energy of the middle 80% of its filled states, over all its element's atoms, and its marks are the means around their 10% and 90% points. Its count includes its share of the bonds, so a formally empty shell has one too.", "Energies are from the Fermi level, and states are counted down to −12 eV, or −17 for Y 4d, Ga 4s and Ga 4p. A shell may have gaps between its marks, so its centre is a mean and needn't be a level. Weight in a distant band can pull a mark far out, and the centre too.", "Densities of states are of both spins, and are converged to about 5%, except beside narrow peaks and in dips. Those at the Fermi level are averaged over about 0.1 eV, so beside a steep edge they take in its tail.", "The rest of the states lies in shells that aren't named, such as most elements' outer s, or in no orbital, as between the atoms. Most metals' empty p shells aren't projected on, so their neighbours' counts and shares take in part of that weight.", "The d shell of Y is wide enough to take in part of the neighbours' states, so its weight in the filled states and at the Fermi level can be too high."], "structure": {"cell": {"a": 5.342, "b": 9.071, "c": 16.409}, "sites": [["Y", "8i", 0, 0, 0.3749], ["Pd", "16m", 0, 0.1612, 0.1304], ["Ga", "4a", 0, 0, 0], ["Ga", "8e", 0.25, 0.25, 0], ["Ga", "8f", 0.25, 0.25, 0.25]], "relaxed_in": "r²SCAN", "starting_structure": "a calculated one from the Alexandria database"}, "values": {"filled_shells": {"Y 4d": {"electrons_per_atom": 1.9, "centre_eV": -2.39, "lower_mark_eV": -6.5, "upper_mark_eV": -0.4}, "Pd 4d": {"electrons_per_atom": 9.2, "centre_eV": -3.58, "lower_mark_eV": -5.0, "upper_mark_eV": -2.1}, "Ga 4s": {"electrons_per_atom": 1.0, "centre_eV": -7.08, "lower_mark_eV": -9.9, "upper_mark_eV": -2.2}, "Ga 4p": {"electrons_per_atom": 2.3, "centre_eV": -3.46, "lower_mark_eV": -7.8, "upper_mark_eV": -0.6}}, "states_at_the_fermi_level_per_eV_per_atom": 0.27, "mean_states_per_eV_per_atom_in_ranges_from_the_fermi_level": {"−1.5 to 0 eV": 0.44, "−0.3 to 0 eV": 0.29, "0 to 0.3 eV": 0.27, "0 to 1.5 eV": 0.32}, "shares_at_the_fermi_level_percent": {"Ga 4p": 40, "Y 4d": 28, "Pd 4d": 20, "Ga 4s": 4, "the rest": 7}, "states_at_the_fermi_level_per_eV_per_atom_of_its_element": {"Y 4d": 0.43, "Pd 4d": 0.15, "Ga 4s": 0.025, "Ga 4p": 0.24}}, "ground_state": {"method": "r²SCAN", "program": "our DFT code", "energy_above_hull_meV_per_atom": 34, "magnetic_order": "none"}, "notes_on_the_results": {"notes": ["Within 1.5 eV of the Fermi level the density of states, per eV and atom and averaged over about 0.1 eV, is highest (0.57) at −0.75 eV. Within 1.5 eV of the Fermi level it is lowest (0.25) at +0.90 eV."]}, "run_times": {"this_property": ["Our DFT code, r²SCAN single point with density of states (11 atoms, 8×8×8 k-mesh, 15×15×15 k-mesh for the density of states): 54 s on 16 vCPUs (AMD EPYC)."]}}